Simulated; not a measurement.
{"material": "amorphous Ge₃₆Sb₂₆Se₃₈", "family": "selector and phase-change alloys", "design": {"base": "Se", "second": "Ge", "second_percent": 36, "third": "Sb", "third_percent": 26, "fourth": null, "fourth_percent": 0}, "nominal_atomic_percent": {"Ge": 36.0, "Sb": 26.0, "Se": 38.0}, "method": "One cell of this glass, which learned potentials quenched from the melt and DFT then relaxed. One cell's values scatter about the glass's. The melts were cooled under a load, which was chosen to bring six trial glasses near their measured densities. So fast a quench leaves more disorder than a real glass has, and the composition may really crystallise or unmix. The cells were relaxed in r²SCAN+rVV10 at one k-point, without spin, first by VASP and then more tightly by our DFT code, which moved this cell's atoms by up to 0.78 Å. The density, the neighbours, the spectrum and HSE06's levels are our DFT code's, of the cells as it left them. The moduli, the formation energy and any dielectric constant are VASP's, of the cells as VASP had left them. A cell counts as relaxed if no force is over 0.15 eV/Å. A learned potential proposes how the ions follow a strain or a field, and directions in which it slides are pinned. That can leave one cell's modulus a fifth too high. The moduli are Voigt's averages, an upper bound. Neighbours are counted within 0.4 Å of the sum of their covalent radii but not across four-membered rings, and their means are over the atoms. The mean bond length averages each kind of bond's median. The formation energy is from the elements' crystals and molecules, whose runs had their own cutoff and k-meshes, with no correction. The electrons' responses are plain r²SCAN's. The spectrum is our DFT code's, of independent electrons on a 2×2×2 mesh, with the empty bands raised by HSE06's shift. Tauc's line is fitted where α is 100,000 to 400,000 per cm. The index is at 1550 nm, from that spectrum alone. The index leaves out the defects' absorption, below the Tauc gap or under 0.25 eV in r²SCAN. A nearly gapless cell's index can be a fifth from the others'. In plain r²SCAN this cell's gap is 0.48 eV at Γ, but 0.34 eV on the spectrum's mesh, so a gap at Γ overstates its band gap.", "check_against_measurements": {"summary": "Against measurements on chalcogenide films and glasses, this method's mean error, and its root-mean-square error in a change, were: density 3% low and 4% (32 cases, and 1 with no value); Young's modulus 14% low and 20% (32 cases); index 7% high and 11% (18 cases); dielectric constant κ 4% high and 24% (8 cases, and 2 with no value); Tauc gap 22% low and 29% (27 cases). Over amorphous materials of all sorts, they were 1% high and 2% for 50 bond lengths, and 1% high and 13% for 53 coordination numbers. Between like materials the Tauc gap did no better than predicting no change. There were too few cases to judge dielectric constant κ. No formation energy or thermal conductivity was compared. The check didn't have our DFT code's relaxation, spectra and levels, so the errors with those are untested.", "properties": {"density": {"bar": "met", "least_change_taken_as_resolved": "10%"}, "Young's modulus": {"bar": "missed, with an error in a change of 20%, against a bar of 13% and 44% for predicting no change", "least_change_taken_as_resolved": "22%"}, "refractive index": {"bar": "missed, with an error in a change of 11%, against a bar of 3.5% and 22% for predicting no change", "least_change_taken_as_resolved": "13%"}, "mean bond length": {"bar": "missed, with an error in a change of 2.7% among films, against a bar of 2% and 22% for predicting no change", "least_change_taken_as_resolved": "4%"}, "mean coordination number": {"bar": "missed, with an error in a change of 13% (15% among films), against a bar of 10% and 69% for predicting no change", "least_change_taken_as_resolved": "17%"}}, "failed": {"Tauc gap, between like materials": "an error in a change of 29%, against a bar of 9% and 24% for predicting no change"}}, "atoms_in_the_cell": {"Ge": 36, "Sb": 26, "Se": 38}, "density_g_per_cm3": 5.222, "youngs_modulus_gpa": null, "mean_coordination": 2.98, "mean_bond_length_angstrom": 2.564, "formation_energy_ev_per_atom": -0.046, "refractive_index": 4.251, "tauc_gap_ev": 0.587, "bulk_modulus_gpa": null, "shear_modulus_gpa": null, "hse06_gap_between_levels_at_gamma_ev": 0.731, "failures": ["It gave no response to a field. As VASP had left it, its gap in r²SCAN is under 0.25 eV on the spectrum's finer mesh, which is too narrow for a finite field, and its response is left out."], "structure_from_the_learned_potential": {"cubic_cell_side_angstrom": 14.078, "positions_angstrom": {"Ge": [[12.599, 1.797, 0.349], [5.148, 12.314, 12.111], [10.656, 10.65, 2.658], [10.929, 4.516, 0.878], [4.242, 0.31, 3.483], [8.42, 11.435, 1.911], [7.709, 0.675, 4.013], [3.266, 7.138, 3.323], [0.81, 9.124, 5.729], [11.006, 6.893, 14.008], [1.268, 10.339, 2.041], [6.285, 9.305, 0.953], [13.884, 6.842, 5.068], [9.156, 1.923, 12.425], [10.85, 7.685, 7.865], [5.881, 5.643, 1.88], [7.55, 7.96, 4.249], [1.961, 4.338, 5.939], [10.603, 9.636, 6.406], [8.331, 4.199, 10.323], [3.726, 1.701, 12.217], [5.893, 13.079, 7.196], [11.785, 9.08, 1.018], [1.408, 1.966, 5.6], [4.572, 11.348, 0.299], [9.023, 1.239, 0.723], [5.131, 13.607, 1.33], [10.701, 12.457, 9.702], [9.224, 7.174, 12.166], [12.797, 3.454, 7.437], [8.809, 8.481, 8.978], [7.557, 13.693, 1.795], [4.914, 11.114, 8.401], [13.761, 0.533, 9.15], [4.482, 5.341, 12.217], [10.435, 5.95, 6.156]], "Sb": [[2.661, 4.294, 9.341], [6.474, 7.316, 12.375], [1.844, 1.364, 2.974], [3.636, 3.472, 1.989], [0.791, 0.565, 13.766], [12.964, 10.957, 9.116], [6.307, 7.556, 9.419], [12.066, 12.633, 3.878], [2.278, 11.195, 8.896], [2.114, 0.891, 7.979], [9.444, 1.822, 9.568], [12.883, 11.014, 6.208], [4.343, 12.368, 5.157], [1.801, 12.573, 6.454], [2.281, 8.46, 7.91], [2.928, 9.652, 4.086], [8.676, 3.552, 2.068], [5.305, 1.943, 0.238], [13.922, 13.069, 11.425], [8.023, 13.32, 9.773], [8.389, 13.53, 6.291], [13.183, 8.132, 9.165], [7.627, 2.133, 7.198], [5.016, 8.921, 6.891], [13.944, 8.615, 12.004], [2.374, 4.989, 13.963]], "Se": [[13.279, 2.846, 9.665], [9.594, 9.315, 11.071], [11.395, 13.467, 11.766], [8.297, 5.728, 5.304], [13.874, 8.441, 2.071], [11.114, 0.138, 1.194], [7.829, 7.23, 1.804], [5.876, 10.619, 10.533], [8.569, 10.391, 7.459], [11.927, 5.785, 4.255], [5.727, 2.059, 4.227], [11.346, 3.198, 12.835], [0.208, 12.467, 2.571], [3.949, 4.841, 7.116], [6.767, 5.098, 8.732], [0.195, 5.466, 7.28], [12.359, 10.305, 13.14], [7.097, 13.76, 12.18], [12.976, 3.617, 1.837], [7.717, 3.894, 12.64], [3.146, 6.565, 10.56], [3.843, 7.172, 0.996], [8.136, 10.465, 13.856], [5.211, 6.164, 4.268], [10.16, 5.708, 10.492], [10.155, 8.864, 4.166], [9.527, 2.226, 4.128], [11.754, 13.906, 7.936], [4.797, 3.305, 10.713], [13.12, 2.12, 5.521], [10.512, 3.894, 7.376], [1.462, 5.451, 3.778], [1.519, 2.675, 12.344], [2.16, 11.05, 14.002], [5.429, 1.115, 8.211], [6.622, 10.57, 3.208], [3.352, 13.686, 11.089], [13.04, 6.365, 12.853]]}}, "structure_relaxed_by_dft": {"cubic_cell_side_angstrom": 14.082, "positions_angstrom": {"Ge": [[12.627, 1.771, 0.33], [5.184, 12.328, 12.131], [10.72, 10.606, 2.653], [11.015, 4.507, 0.981], [4.229, 0.313, 3.296], [8.626, 11.528, 1.701], [7.75, 0.601, 3.902], [3.038, 7.303, 3.651], [1.789, 9.202, 5.0], [11.022, 6.834, 14.047], [1.466, 10.34, 2.31], [6.221, 9.433, 1.477], [13.616, 7.357, 4.454], [9.228, 1.884, 12.404], [10.83, 7.588, 7.826], [5.662, 5.805, 1.931], [7.453, 7.962, 4.45], [1.754, 4.467, 5.932], [10.534, 9.543, 6.394], [8.346, 4.085, 10.281], [3.728, 1.76, 12.228], [5.903, 13.073, 7.245], [11.806, 8.958, 1.075], [1.361, 2.077, 5.588], [4.473, 11.339, 0.295], [9.074, 1.425, 0.718], [5.175, 13.641, 1.159], [10.747, 12.394, 9.692], [9.27, 7.033, 12.208], [12.772, 3.515, 7.499], [8.836, 8.379, 9.046], [7.625, 13.752, 1.592], [4.918, 11.045, 8.353], [13.717, 0.614, 9.203], [4.421, 5.378, 12.266], [10.472, 5.923, 6.027]], "Sb": [[2.505, 4.381, 9.365], [6.535, 7.24, 12.456], [1.778, 1.332, 2.967], [3.51, 3.512, 2.093], [0.82, 0.529, 13.732], [12.961, 10.966, 8.834], [6.319, 7.484, 9.548], [12.102, 12.406, 4.135], [2.233, 11.021, 8.673], [2.012, 0.9, 7.938], [9.386, 1.726, 9.328], [13.001, 10.418, 5.974], [4.089, 12.714, 5.297], [1.514, 12.624, 6.411], [2.405, 8.344, 7.559], [4.266, 10.1, 4.356], [8.743, 3.636, 2.188], [5.243, 2.092, 0.315], [13.948, 13.066, 11.402], [8.097, 13.194, 9.711], [8.322, 13.469, 6.203], [13.164, 8.14, 9.099], [7.615, 2.113, 7.071], [5.229, 8.831, 6.856], [13.916, 8.587, 11.926], [2.328, 5.08, 14.08]], "Se": [[13.16, 2.875, 9.75], [9.699, 9.17, 11.128], [11.394, 13.33, 11.804], [8.206, 5.797, 5.504], [13.907, 8.234, 2.021], [11.104, 0.226, 1.265], [7.696, 7.289, 1.98], [5.693, 10.545, 10.549], [8.633, 10.396, 7.608], [11.822, 5.618, 4.105], [5.753, 1.983, 4.162], [11.388, 3.209, 12.887], [0.04, 12.36, 2.499], [3.796, 4.866, 7.12], [6.743, 5.062, 8.789], [0.086, 5.477, 7.352], [12.433, 10.243, 13.263], [7.241, 13.667, 12.146], [13.115, 3.612, 1.794], [7.736, 3.84, 12.595], [3.021, 6.604, 10.649], [3.588, 7.335, 1.243], [7.953, 10.275, 13.909], [5.076, 6.221, 4.344], [10.181, 5.624, 10.48], [10.016, 8.83, 4.153], [9.563, 2.185, 4.177], [11.81, 13.888, 7.959], [4.71, 3.4, 10.7], [13.063, 2.127, 5.606], [10.481, 3.93, 7.367], [1.322, 5.51, 3.773], [1.517, 2.711, 12.391], [2.059, 11.28, 0.02], [5.431, 1.125, 8.195], [7.059, 10.895, 3.388], [3.367, 13.734, 11.144], [13.01, 6.348, 12.776]]}}, "structure_as_vasp_had_left_it": {"cubic_cell_side_angstrom": 14.08, "positions_angstrom": {"Ge": [[12.6, 1.792, 0.39], [5.135, 12.292, 12.083], [10.681, 10.65, 2.704], [10.954, 4.516, 1.002], [4.162, 0.301, 3.294], [8.486, 11.418, 1.808], [7.695, 0.574, 3.925], [3.359, 7.304, 3.5], [1.109, 9.317, 5.36], [10.984, 6.843, 14.053], [1.456, 10.363, 2.299], [6.384, 9.184, 0.946], [13.729, 7.324, 4.324], [9.195, 1.878, 12.416], [10.932, 7.592, 7.844], [5.875, 5.669, 1.738], [7.357, 7.87, 4.383], [1.778, 4.502, 5.889], [10.679, 9.577, 6.435], [8.357, 4.096, 10.279], [3.717, 1.735, 12.164], [5.911, 13.065, 7.257], [11.73, 8.984, 1.095], [1.417, 2.086, 5.631], [4.524, 11.237, 0.264], [9.002, 1.373, 0.736], [5.122, 13.558, 1.184], [10.728, 12.409, 9.852], [9.29, 7.022, 12.168], [12.782, 3.511, 7.526], [8.888, 8.38, 8.993], [7.569, 13.676, 1.648], [4.872, 11.032, 8.329], [13.719, 0.644, 9.33], [4.469, 5.345, 12.203], [10.521, 5.97, 6.025]], "Sb": [[2.513, 4.409, 9.304], [6.56, 7.226, 12.363], [1.744, 1.408, 2.94], [3.563, 3.498, 2.005], [0.823, 0.584, 13.82], [12.956, 10.915, 9.137], [6.331, 7.516, 9.447], [12.092, 12.559, 4.013], [2.212, 11.133, 8.838], [2.047, 1.065, 8.108], [9.37, 1.732, 9.32], [13.017, 10.858, 6.175], [4.12, 12.698, 5.299], [1.603, 12.79, 6.559], [2.15, 8.441, 7.737], [3.727, 10.038, 4.367], [8.673, 3.606, 2.207], [5.26, 1.987, 0.254], [13.891, 13.067, 11.531], [8.071, 13.19, 9.732], [8.33, 13.465, 6.224], [13.266, 8.081, 9.173], [7.595, 2.13, 7.048], [5.018, 8.841, 6.769], [14.003, 8.573, 12.038], [2.383, 5.076, 13.997]], "Se": [[13.119, 2.927, 9.802], [9.76, 9.149, 11.087], [11.341, 13.402, 11.947], [8.272, 5.759, 5.463], [13.879, 8.219, 1.954], [11.068, 0.221, 1.281], [7.866, 7.232, 1.905], [5.754, 10.535, 10.495], [8.734, 10.423, 7.604], [11.894, 5.669, 4.101], [5.708, 1.969, 4.144], [11.352, 3.202, 12.926], [0.104, 12.463, 2.486], [3.816, 4.937, 7.077], [6.756, 5.065, 8.768], [0.102, 5.481, 7.338], [12.462, 10.245, 13.29], [7.165, 13.679, 12.146], [13.05, 3.633, 1.856], [7.746, 3.88, 12.608], [3.074, 6.624, 10.625], [3.773, 7.24, 1.058], [8.267, 10.34, 13.807], [5.294, 5.992, 4.175], [10.229, 5.596, 10.465], [10.051, 8.9, 4.232], [9.518, 2.157, 4.195], [11.822, 13.865, 8.089], [4.715, 3.364, 10.631], [13.102, 2.09, 5.663], [10.499, 3.948, 7.331], [1.45, 5.584, 3.719], [1.508, 2.688, 12.365], [2.093, 11.152, 0.007], [5.401, 1.126, 8.186], [6.673, 10.601, 3.15], [3.304, 13.702, 11.095], [12.986, 6.339, 12.794]]}}, "electronic_dielectric_constant": null, "notes_on_the_results": {"why_null": "Values of youngs_modulus_gpa, bulk_modulus_gpa and shear_modulus_gpa that aren't known to be sound are left out."}, "run_times": ["melt and quench on a learned NEP in LAMMPS, and an anneal on PET-MAD-S 1.6, 6 runs (100 atoms): 999 to 1,481 s each on 4 vCPUs (AMD EPYC).", "r²SCAN+rVV10 relaxation in our DFT code, 6 runs (100 atoms): 73 to 261 s each on 8 vCPUs (AMD EPYC, Intel Xeon).", "r²SCAN optical spectrum and HSE06 levels in our DFT code, 6 runs (100 atoms): 102 to 183 s each on 16 vCPUs (AMD EPYC, Intel Xeon)."]}